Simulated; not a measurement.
{"step": "NH2* → NH* + H*", "face": "Mo(110)", "about": "Part of a network of reactions for the thermal atomic layer deposition of Mo on itself. The slab was cut from the crystal at rev-vdW-DF2's lattice (a = 3.149 Å), and is 6.7 Å thick, with its lowest 50% of atoms held. In rev-vdW-DF2's tests of this slab with Cl, CO and an adatom, a finer k-mesh than the energies' moved an energy of adsorption by up to 0.03 eV (1.5%), a wider cell (where the site was the same) by 0.02 eV (0.8%), and more held layers by 0.02 eV (0.9%), where the percentages are of those energies' mean size. ", "method": "Plane-wave PAW DFT in our DFT code. rev-vdW-DF2 made the structures and vibrations, from starts that learned potentials proposed, and r²SCAN+rVV10, optB88-vdW and RPBE are single points on those structures. optB88-vdW is close kin to rev-vdW-DF2, so their agreement shows little, and RPBE has no dispersion, so it binds large fragments too weakly. A star marks what is adsorbed. Each fragment is alone in its cell on a clean face, where a film that grows is crowded and rough. Energies are electronic, with no zero-point energy unless they say so. The slab is Mo64, with its lowest 32 atoms held, in a cell of 1.12 nm² by 22.5 Å, with a dipole correction. Its k-mesh is 2×2 shifted for structures and 3×3 for energies, which are extrapolated from a Gaussian smearing of 0.2 eV. Each energy had a search for lower electronic states. rev-vdW-DF2's also tested for a magnet, and the other methods have spin only where it found one. Wavenumbers are with the slab held still, so by the reduced mass the stretch of a bond to one of its atoms is too low, by up to about half where that atom is much the lighter. Reactants and products are each at their lowest found, and apart, from runs that aren't among those timed here. Atoms count as bonded within 1.22 times the sum of their covalent radii plus 0.1 Å, and hollows of different stacking aren't told apart.", "search": "The learned potential PET-MAD began 18 scans and 40 guesses with the bonds half made, and refined the lowest, which it also tried at 24 other places. Another learned potential climbed from 32 copies of the lowest tops. DFT tried 2 of the lowest paths, and a lower one may exist. Moves between sites and conformers are taken to be faster than the step. One calculator jumped between all these structures, which is the likely cause of any warning on its trajectory's energy.", "known_errors": ["Against 15 barriers of small molecules on Ru, Rh, Ir and NiAl, derived from measurements (three are those of functionals that match molecular beams, one of them RPBE), the mean absolute error was 0.41 eV (46% of the mean size) in rev-vdW-DF2, 0.50 (55%) in r²SCAN+rVV10, 0.35 (39%) in optB88-vdW and 0.16 (18%) in RPBE. On average rev-vdW-DF2 put the 7 from the gas 0.56 eV (77%) too low, the 5 splittings on the surface 0.29 eV (31%) too low and the 3 recombinations 0.28 eV (22%) too high. In rev-vdW-DF2, 29 differences between them of over 0.2 eV (0.87 on average) were 58% off, and 86% had the right sign. So rev-vdW-DF2 missed our pass mark (0.2 eV and 25%, with differences under 50% off and 85% right in sign). RPBE met it. Trends between faces are barely tested. No measured case had a halogen, a precursor or a large ligand, or was on Mo or a silicide.", "A random 162 steps were searched again on PET-MAD alone, about three times as hard and from another seed. In rev-vdW-DF2 its top was over 0.1 eV lower (about 14% of a typical barrier) in 24, and that much higher in 11. Only 10 of the lower ones were converged saddles that lead to the products, and those were at most 0.5 eV lower.", "As a test of the program alone, VASP made r²SCAN+rVV10 single points on the same structures for 1099 steps of smaller fragments without spin. Its barriers differed from our DFT code's by a mean 0.004 eV (0.6% of their mean size), and by at most 0.03."], "outcome": "The top is a saddle that was converged on DFT's forces, with a negative curvature along its mode. DFT relaxations from its two sides gave the structures before and after it. Those could stop at 0.05 eV/Å, so either may be a shelf and no true minimum.", "top_above_the_reactants_eV": {"rev-vdW-DF2": 0.52, "r²SCAN+rVV10": 0.5, "optB88-vdW": 0.59, "RPBE": 0.62, "range": "0.12 eV, 22% of their mean size (0.09 eV without RPBE)"}, "reaction_energy_eV": {"rev-vdW-DF2": -0.92, "r²SCAN+rVV10": -1.03, "optB88-vdW": -0.89, "RPBE": -0.81, "range": "0.22 eV, 24% of their mean size (0.14 eV without RPBE)", "signs": "agree"}, "rates": {"about": "By transition-state theory, at kT/h over the highest in free energy of the top and the two sides, with no tunnelling, diffusion or count of equivalent paths. Where two fragments meet, a constant is per site, and is to be multiplied by both coverages. The adsorbate's atoms vibrate harmonically on a rigid slab, with imaginary modes and those under 50 cm⁻¹ raised to that, which understates the entropy of what is loosely bound.", "°C": [200, 300, 400], "forward": {"rev-vdW-DF2_zero_point_change_to_the_top_eV": -0.2, "rev-vdW-DF2_prefactor_over_the_top_at_300_°C_per_s": "6.3e+12", "log10_rate_constant_per_s": {"rev-vdW-DF2": [9.3, 10.0, 10.5], "r²SCAN+rVV10": [9.5, 10.1, 10.6], "optB88-vdW": [8.5, 9.3, 9.9], "RPBE": [8.2, 9.1, 9.7], "range": [1.3, 1.0, 0.9], "range_without_RPBE": [1.0, 0.8, 0.7]}}, "backward": {"rev-vdW-DF2_zero_point_change_to_the_top_eV": -0.04, "rev-vdW-DF2_prefactor_over_the_top_at_300_°C_per_s": "1.2e+13", "log10_rate_constant_per_s": {"rev-vdW-DF2": [-1.8, 0.8, 2.7], "r²SCAN+rVV10": [-2.8, 0.0, 2.0], "optB88-vdW": [-2.3, 0.4, 2.3], "RPBE": [-1.8, 0.9, 2.7], "range": [1.0, 0.9, 0.7], "range_without_RPBE": [1.0, 0.8, 0.7]}}}, "in_rev-vdW-DF2": {"apart": {"NH2*": "N to 2 Mo", "H*": "H to 3 Mo", "NH*": "N to 3 Mo"}, "along_the_path": {"before": {"eV_against_the_top_on_the_structures_mesh": -0.48, "parting_N1–H2_Å": 1.02, "bonded": "N to 2 Mo"}, "top": {"eV_against_the_top_on_the_structures_mesh": 0.0, "parting_N1–H2_Å": 1.27, "bonded": "N to 3 Mo; H to 2 Mo"}, "after": {"eV_against_the_top_on_the_structures_mesh": -1.38, "parting_N1–H2_Å": 2.8, "bonded": "N to 3 Mo; H to 3 Mo"}}, "at_the_top": {"bonds_to_the_slab_Å": {"N1–Mo(s)": [2.09, 2.23, 2.23], "H2–Mo(s)": [2.07, 2.07]}, "own_bonds_Å": {"N1–H2": 1.27, "N1–H3": 1.03}, "bader_charge_e": -0.8, "bader_charges_e": {"N1": -1.24, "H2": 0.06, "H3": 0.39}, "work_function_eV": {"clean": 4.84, "with_it": 4.57}, "d_band_centre_of_the_bonded_atoms_when_clean_eV": -0.21, "largest_move_of_a_slab_atom_Å": 0.1, "wavenumbers_cm-1": "1040i 233 341 542 620 663 862 1260 3377", "structure_Å": "N1 0.00 0.00 1.43; H2 -1.03 0.73 1.29; H3 0.10 -0.07 2.45; Mo(s) -1.54 -0.85 0.06; Mo(s) 0.29 1.74 0.06; Mo(s) 1.27 -0.90 0.04"}}, "run_times": ["a search for a fragment's poses with the learned potential PET-MAD (67 atoms): 61 s on 16 vCPUs (AMD EPYC).", "a search for a step's saddles with the learned potential PET-MAD (67 atoms): 355 s on 16 vCPUs (AMD EPYC).", "rev-vdW-DF2 search for a saddle and its ends in our DFT code, with the learned potential PET-MAD choosing the steps (67 atoms): 504 s on 16 vCPUs (AMD EPYC).", "rev-vdW-DF2 relaxation of a slab in our DFT code (64 atoms): 29 s on 16 vCPUs (AMD EPYC).", "rev-vdW-DF2 single point on a slab in our DFT code, with a search for lower electronic states, 3 runs (64 to 67 atoms): 19 to 242 s each on 16 vCPUs (AMD EPYC).", "r²SCAN+rVV10 single point on a slab in our DFT code, with a search for lower electronic states, 2 runs (64 to 67 atoms): 123 to 126 s each on 16 vCPUs (AMD EPYC).", "optB88-vdW single point on a slab in our DFT code, with a search for lower electronic states, 2 runs (64 to 67 atoms): 37 to 39 s each on 16 vCPUs (AMD EPYC).", "RPBE single point on a slab in our DFT code, with a search for lower electronic states, 2 runs (64 to 67 atoms): 31 to 32 s each on 16 vCPUs (AMD EPYC).", "searches for saddles and their ends with a learned potential, and not DFT (67 atoms): 12 s on one shared H100.", "rev-vdW-DF2 force constants of an adsorbate by finite differences in our DFT code (67 atoms): 205 s on 16 vCPUs (AMD EPYC)."]}